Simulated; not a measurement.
{"formula": "Na2AuF6", "space_group": "P2_1/c", "property": "a calculation that gave no result", "of": {"calculation": "magnetocrystalline anisotropy", "settings": {"functional": "r2SCAN", "self-consistent": false}}, "method": {"name": "magnetocrystalline anisotropy, for the crystal as relaxed in r²SCAN", "program": "dft"}, "notes": ["The remaining notes are on the crystal's structure and ground state.", "r²SCAN can choose the wrong magnetic order, or give one to a crystal that really has none."], "caution": "The crystal's structure or ground state is in some doubt; see the notes after the results.", "structure": {"cell": {"a": 5.813, "b": 5.636, "c": 8.855, "beta": 117.43}, "sites": [["Na", "4e", 0.3363, 0.091, 0.7849], ["Au", "2a", 0, 0, 0], ["F", "4e", 0.0447, 0.0864, 0.2232], ["F", "4e", 0.2359, 0.7329, 0.094], ["F", "4e", 0.3551, 0.1883, 0.0593]], "relaxed_in": "r²SCAN", "starting_structure": "a calculated one from the Alexandria database"}, "ground_state": {"method": "r²SCAN", "program": "dft", "energy_above_hull_meV_per_atom": 52, "magnetic_order": "ferromagnetic", "kind_of_order_is_decided_in_this_method": false}, "notes_on_the_results": {"notes": ["The anisotropy is not settled, since second variation couldn't be solved, and self-consistent runs alone aren't made for an order of so low a symmetry. The finest k-mesh has 40 points, with a smearing of 0.05 eV.", "The remaining notes are on the crystal's structure and ground state.", "The magnetic order is undecided, since the lowest states are too close to rank with confidence.", "The gap depends on the order: in r²SCAN and on the same k-points, another state, with opposed spins and no net moment, has a gap that is 0.09 eV wider.", "Without a U, the gap in r²SCAN of a compound with moments on an open d shell can be several times too narrow."]}, "run_times": {"this_calculation": ["r²SCAN single point with force-theorem magnetic anisotropy, stopped by an error (18 atoms, 40 k-points, spin-polarised): 36 s on 16 vCPUs (Intel Xeon).", "r²SCAN single point (18 atoms, 40 k-points, spin-polarised): 55 s on 4 vCPUs (Intel Xeon).", "pymatgen, Ewald sums of magnetic dipoles: 1 s on 4 vCPUs (AMD EPYC).", "Together these used 13 vCPU-minutes."]}}